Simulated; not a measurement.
{"formula": "Rb3TlTe2O8", "space_group": "P-3m1", "property": "refractive index and optical absorption", "method": {"name": "r²SCAN by independent particles, moved to HSE06's gap, without excitons, local fields, phonons or spin–orbit coupling", "program": "dft", "known_error": "In our tests on 54 crystals with direct gaps over 1.2 eV, it missed the refractive index measured below the gap by 3% on average, while Abbe numbers were about a quarter too high, and absorption near the edge was often only half the measured."}, "notes": ["The onsets share the error of HSE06's gap. In our tests on 150 semiconductors to which it gave 1 to 4 eV, HSE06 missed the measured gap by 0.3 eV on average, and was up to about 1 eV too narrow in ionic ones.", "The remaining notes are on the crystal's structure and ground state.", "The gap in r²SCAN is typically 20 to 30% too narrow, by our tests."], "structure": {"cell": {"a": 6.411, "c": 8.219}, "sites": [["Rb", "1a", 0, 0, 0], ["Rb", "2d", "1/3", "2/3", 0.3444], ["Tl", "1b", 0, 0, 0.5], ["Te", "2d", "1/3", "2/3", 0.8015], ["O", "2d", "1/3", "2/3", 0.0219], ["O", "6i", 0.1806, 0.8194, 0.7176]], "relaxed_in": "r²SCAN", "starting_structure": "a calculated one from the Alexandria database"}, "values": {"refractive_index_at_long_wavelengths": 1.8, "electronic_permittivity": 3.25, "refractive_index_at_589_nm": 1.86, "refractive_index_at_589_nm_by_polarisation": {"across c": 1.84, "along c": 1.9}, "birefringence_at_long_wavelengths": 0.048, "birefringence_at_589_nm": 0.051, "abbe_number": 17, "onset_of_direct_absorption_at_1_per_μm_eV": 3.98, "onset_above_band_gap_eV": 0.52, "onset_of_direct_absorption_at_10_per_μm_eV": 4.02, "direct_absorption_at_589_nm_per_μm": 0, "efficiency_of_an_ideal_solar_cell_0.5_μm_thick_by_direct_absorption_percent": 0.0}, "ground_state": {"method": "r²SCAN", "program": "dft", "energy_above_hull_meV_per_atom": 36, "magnetic_order": "none"}, "notes_on_the_results": {"notes": ["Every transition is moved up by 0.77 eV, which makes the least direct gap 3.98 eV, as in HSE06. The band gap in HSE06 is 3.46 eV, and without phonons nothing is absorbed between the two.", "The transition across r²SCAN's least direct gap, at M, is allowed: its Kane energy 2|p|²/m is 1.72 eV, as a mean over polarisations (2.2 across c and 0.77 along c).", "Up to 11 eV, the mean ε₂, smoothed by 0.1 eV, has peaks of 4.3 at 4.3 eV, 2.5 at 5.7 eV, 2.3 at 6.7 eV and 3.7 at 8.8 eV."]}, "run_times": {"this_property": ["HSE06 single point with band energies (14 atoms, 36 k-points, bands at 3 k-points): 28 s on 16 vCPUs (Intel Xeon).", "r²SCAN single point with independent-particle optics (14 atoms, 72 k-points, 116 bands, k·p interpolation between the k-points): 41 s on 4 vCPUs (Intel Xeon).", "r²SCAN single point with independent-particle optics (14 atoms, 72 k-points, 1 k-point for the optics, 27 empty bands): 21 s on 4 vCPUs (Intel Xeon).", "Together these used 12 vCPU-minutes."]}}